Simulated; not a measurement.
{"film": "amorphous In–Ga oxide (In:Ga = 1:2)", "defect": "a proton", "series": "Protons in whole cells of amorphous In–Ga–Zn oxides, from film to film", "method": "Plane-wave PAW DFT in our DFT code, at the one k-point (¼, ¼, ¼) and at the film's own fixed lattice. r²SCAN found the structures, with the middle of a smooth cutoff at 330 eV in the searches and then at 540 eV. HSE06, DD-PBE0 and HISS are single points at those structures, at 510 eV. DD-PBE0 has 1/ε∞ = 0.284 of exact exchange, by the film's calculated ε∞, and HISS is a double range-separated hybrid. An even number of electrons was relaxed without spin, and then tested for a lower magnetic state in r²SCAN, but not in the hybrids. \"HSE06, relaxed\" has each structure converged again in HSE06. The search alone was at the k-point (½, ½, ½). A site is named by the metals about its O in the perfect film. The proton was relaxed from three starts on every O, and from more on the lower ones, with no anneal of the film. The hydride was relaxed in holes throughout the cell, and again about the lowest. A minimum or a hop wasn't kept if its atoms that move over 0.5 Å are 20 or more, and form a chain across the cell, and so join their own images. A glass can relax for good when it's disturbed. So at low or limiting minima the defect was undone and the film relaxed, and any gain of over 0.05 eV was added back there, and at each minimum that is nearer to that film than to the first. That test can miss a gain, so a low site may still owe some of its depth to one. It can also find a gain that a form hadn't taken, which puts that form too high. At −1, H was also searched throughout the cell as a hydroxyl beside two electrons that metals trap, mostly by drawing two metals together as the O between them made way. That search was at (¼, ¼, ¼), and passed over any form whose undoing left the glass itself lower. Each such form has its own correction for images. It had no hops, so how fast it arises is unknown. The table's energies are r²SCAN single points at 540 eV on the search's structures. An O's lowest minimum may also be one that the search for hops came upon, and the low sites were searched hardest. The cell's lowest were relaxed again at 540 eV. A linear fit of ours, of the hybrids' energies to interatomic distances, then picked any further minima of charge +1 that a hybrid might put under the lowest, and up to three of those were converged too. One was passed over if it lay in another relaxed film, or if its own or a neighbour's undoing showed a gain in r²SCAN, or by that fit one of over half its depth in a hybrid. No value is the fit's. A formation energy has the Fermi level at the same method's conduction edge, with the atoms at rest, counts O from ½O₂ and H from ½H₂, and has Kumagai and Oba's correction for a charge's images, as the mean over the cell's converged structures at that charge. The level is the Fermi level at which the lowest forms that were found at the two charges tie, wherever they lie in the cell. It's counted from that edge, so one in the gap is negative. Lengths, charges and harmonic wavenumbers are r²SCAN's. In, Ga and Zn count as bonded to O within 2.65, 2.35 and 2.5 Å, and to H within 2.45, 2.2 and 2.25. A bond to O is broken or made if it passes that by 0.15 Å on both sides.", "film's_making": "The film is modelled by 8 cubic, periodic and stoichiometric cells of 180 atoms, with no surface and no hydrogen of their own. A learned potential cooled each from a melt, at 10 K/ps from 1,900 to 700 K, at no pressure. r²SCAN relaxed the cells to zero pressure, though a cube keeps a shear stress of about 1 GPa, and aged them: it put a vacancy (neutral, and +2) or a proton at each O, or a hydride beside each metal atom, relaxed, undid that and relaxed again, and kept any form that was over 0.04 eV lower with no O–O or metal–metal bond. A wider search can still find lower ones. A sputtered or ALD film isn't made so, and its structure may differ.", "known_errors": "In six cells of different compositions, r²SCAN's search for the proton went on with more starts at every O and about 70% more hops, which lowered the lowest site in one, by 0.06 eV. An anneal by a learned potential, of 32 ps at up to 900 K, then led to a deeper site in two, by 0.12 and 0.18 eV (9 and 15% of the long-range barrier), or in all six, by up to 0.5, if changes that span the cell count. None of those cells was of lowered density. Some of a site's depth in a hybrid may be a gain of the film's that r²SCAN lacks. The remaining tests were of defects at single sites in such films. Forms in five compositions were relaxed again in cells eight times as large, in r²SCAN at the lower cutoff and with no new search. Some bare vacancies then gave their electrons to the band, and fell by 0.4 to 1.5 eV (30% of r²SCAN's gap or more), so the small cell can hold forms that a film wouldn't. They were all three neutral ones whose filled level lay within 0.3 eV of the conduction edge, three of 13 from there to 0.7, and seven of nine at +1 within 0.6, but none of 13 deeper forms. With electrons kept at the defect, 39 levels moved by 0.05 eV (root mean square; 4% of that gap), and 81 formation energies by 0.06, but 20 others, in which more than five atoms move over 0.5 Å, by 0.18 (15%). At the same structures, 16 r²SCAN levels differed in VASP by 0.04 eV, and 40 formation energies by 0.07 (root mean squares; 3 and 5% of the gap). From each method's conduction edge, 29 levels lay on average 0.57 eV higher in r²SCAN than in the RPA with G₀W₀'s edge, and 0.40 higher in HSE06 (19 and 14% of G₀W₀'s gap). DD-PBE0's and HISS's differed from the RPA's by 2 and 5% of it (root mean squares), though their gaps are 17% wider. Those tests were made before the hydroxyl was searched at −1. With about twice the starts its energy stayed within 0.05 eV at 17 of 24 sites, fell at six, by up to 0.3 eV (about 25% of r²SCAN's gap), and rose at one, by 0.4. A site then also starts from the whole cell's other minima, which lowered about one in eight, by a median of 0.3 eV and up to 1.2. Others may be missed by as much. In cells eight times as large, 20 forms with two electrons trapped beside one H were relaxed again too. Five of the nine whose filled level lay over r²SCAN's conduction edge or within 0.3 eV of it gave them to the band, but none of 11 deeper ones. With their electrons kept, their levels moved by 0.05 eV (root mean square; 3% of r²SCAN's gap). With the hydroxyl, 13 r²SCAN levels differed in VASP by 0.02 eV (2% of the gap), and 11 lay on average 0.57 eV over the RPA's, HSE06's 0.36 over, DD-PBE0's 0.04 under and HISS's 0.06 over (19, 12, 1 and 2% of G₀W₀'s gap). The correction for images puts its whole charge at the H, which by a model of two point charges lowers its level by about 0.02 eV.", "lab_check": "We found no measured thermodynamic level or formation energy of this defect in an amorphous film, so those and their trends with composition are unchecked. r²SCAN and HSE06 make H a shallow donor in crystalline ZnO, In₂O₃ and β-Ga₂O₃, as H or muonium is observed to be, while DD-PBE0 and HISS put its (+1/−1) level 0.3 eV under β-Ga₂O₃'s conduction edge. In dense amorphous InGaZnO₄ each method makes the lowest H⁺ stabler than the lowest H⁻ up to the conduction edge, in all eight cells, and in HSE06 no neutral atom was stable at any of 58 sites, as measured carriers and muons imply. A hydroxyl beside two trapped electrons, which was searched after that check, is stabler than the cell's lowest H⁺ at the edge in one of them in DD-PBE0 and HISS, and in none in r²SCAN or HSE06. With no bar set, H⁻'s filled level there (at the 50 or so sites where it stood out from the valence band) was on average 27% shallower in HSE06 than a measured state that grows with H but may be OH's, and 3 to 6% deeper in HISS and DD-PBE0. Five of hydrogen's harmonic wavenumbers in crystalline ZnO and In₂O₃ were 5.3% from measured ones in r²SCAN (root mean square, with the stretches' anharmonicity taken out), which just misses our bar of 5%. HSE06's gap of amorphous InGaZnO₄ is 21% under measured ones, and DD-PBE0's and HISS's are 8 to 9% over.", "cell": {"name": "cell 2", "atoms": "In24 Ga48 O108", "side_Å": 13.1, "film's_density_g/cm³": 5.82, "defects_per_cm³": "4e+20"}, "table_in_r²SCAN": {"columns": "the O and its metals; and at its lowest minimum, H's distances to that O and to the next in Å, the furthest move of an atom of the film in Å, and the energy. Energies are in eV, over the table's lowest.", "rows": ["72 In2Ga2 0.974 2.22 0.8 0.79", "73 In2Ga 0.976 2.15 0.2 0.49", "74 InGa2 0.974 2.40 0.3 0.96", "75 In2Ga 1.029 1.55 0.4 0.61", "76 Ga3 0.976 2.13 0.3 0.44", "77 InGa2 0.971 1.95 0.3 0.95", "78 In3Ga 0.979 1.91 0.8 0.27", "79 In2Ga 0.971 2.20 1.4 0.37", "80 InGa2 0.975 2.25 0.3 0.52", "81 In2Ga 0.971 2.25 0.3 0.81", "82 InGa2 0.979 2.39 0.3 1.41", "83 InGa2 0.994 1.86 0.8 0.83", "84 In2Ga2 0.985 2.05 0.9 0.24", "85 In2Ga 0.982 1.82 0.6 0.00", "86 In2Ga2 0.984 1.96 0.4 1.00", "87 In2Ga 0.977 2.02 0.3 1.20", "88 Ga3 1.044 1.47 0.4 0.76", "89 In2Ga 1.023 1.54 0.3 0.43", "90 InGa2 1.010 1.59 0.4 1.05", "91 InGa2 0.988 1.70 0.5 0.83", "92 InGa3 0.989 1.80 0.5 0.87", "93 Ga2 0.973 2.01 0.3 0.51", "94 Ga3 0.977 2.08 0.7 0.77", "95 Ga3 0.970 2.76 0.3 0.63", "96 In2Ga 0.971 2.48 1.4 0.88", "97 In2Ga 0.989 1.88 1.1 0.31", "98 Ga3 0.981 1.82 0.4 0.53", "99 In3Ga 0.980 2.08 0.4 1.36", "100 In2Ga 0.993 1.88 0.9 0.41", "101 InGa2 1.009 1.67 0.2 0.74", "102 Ga3 0.987 1.87 0.9 0.57", "103 InGa2 1.006 1.55 0.6 0.88", "104 In2Ga 0.981 1.98 1.6 0.29", "105 In2Ga2 0.989 1.88 0.6 1.74", "106 In2Ga 0.989 1.60 0.3 0.69", "107 InGa2 0.989 1.74 1.4 0.45", "108 Ga3 1.040 1.57 0.2 1.31", "109 InGa2 0.987 1.80 0.4 1.09", "110 In2Ga2 1.029 1.56 0.8 0.96", "112 Ga3 0.982 2.31 0.3 1.69", "113 Ga3 0.970 2.53 0.3 0.03", "114 In2Ga 0.969 2.21 0.3 0.82", "115 Ga3 0.979 2.07 0.5 0.20", "116 In2Ga 0.986 1.72 0.2 0.80", "117 Ga3 0.970 2.41 0.4 0.89", "118 In2Ga2 0.988 1.69 0.3 1.26", "119 InGa2 0.967 2.35 0.2 0.97", "120 In2Ga 0.977 2.28 0.5 0.34", "121 Ga3 1.058 1.39 0.5 1.07", "122 Ga3 1.032 1.58 0.5 0.46", "123 Ga3 0.975 2.36 0.7 0.02", "124 InGa2 0.976 2.38 0.3 0.78", "125 InGa2 1.049 1.48 0.4 0.71", "126 InGa2 0.974 2.23 1.5 0.72", "127 In2Ga2 1.018 1.53 0.5 1.05", "128 In2Ga 0.988 1.74 0.6 0.63", "129 Ga3 0.986 1.85 0.8 1.09", "130 In3Ga 0.987 1.73 0.9 0.74", "131 In2Ga2 1.001 1.63 0.6 1.22", "132 In2Ga 0.988 1.66 0.2 0.64", "133 In2Ga 0.972 2.27 0.4 1.31", "134 In2Ga2 0.971 2.19 0.8 0.24", "135 In2Ga 0.976 2.14 1.6 0.66", "136 In2Ga2 0.982 2.21 0.6 1.35", "137 In3Ga 0.992 1.78 0.4 1.14", "138 In2Ga 1.037 1.51 0.2 0.78", "139 InGa2 0.985 1.81 1.0 0.54", "140 Ga3 0.992 1.87 0.3 0.77", "141 Ga2 0.998 1.57 0.4 0.55", "142 InGa2 1.033 1.63 1.4 0.72", "143 InGa2 0.989 1.70 0.2 0.83", "144 InGa2 1.016 1.57 0.6 0.30", "145 InGa2 1.015 1.60 0.5 0.52", "146 In2Ga2 0.968 2.24 1.6 1.00", "147 Ga3 0.971 2.10 0.6 1.17", "148 Ga3 0.978 1.89 0.6 1.31", "149 Ga3 0.984 1.98 0.5 1.56", "151 InGa2 0.978 2.26 0.4 0.27", "152 Ga3 0.981 2.21 0.2 0.58", "153 InGa2 0.976 2.40 0.6 1.08", "154 In2Ga2 0.973 2.22 0.3 2.14", "155 Ga3 0.971 2.41 0.7 0.42", "156 In2Ga2 0.980 1.92 0.3 0.88", "158 InGa2 0.976 2.39 0.2 1.01", "159 In4 0.999 1.61 1.4 0.28", "160 InGa2 0.971 2.37 0.7 0.29", "161 InGa2 0.989 1.70 1.0 0.51", "162 Ga3 0.987 1.75 0.5 1.13", "163 Ga3 1.015 1.63 0.3 1.36", "164 In2Ga 0.979 1.81 0.2 1.04", "165 In2Ga2 0.990 1.61 0.3 1.22", "166 Ga4 0.983 1.80 0.4 1.68", "167 In2Ga 0.971 2.65 0.3 0.64", "168 InGa2 1.038 1.43 1.3 0.64", "169 InGa2 0.975 2.28 0.7 0.38", "170 InGa2 0.986 1.88 0.3 0.74", "171 Ga3 1.009 1.64 0.3 1.53", "172 In2Ga2 0.985 2.00 0.9 1.19", "173 InGa2 1.021 1.61 0.5 0.83", "174 InGa2 0.986 1.72 1.1 0.42", "175 InGa2 0.984 1.91 0.7 0.32", "176 Ga3 0.969 2.27 0.2 1.25", "177 In2Ga2 0.992 1.66 0.3 0.43", "178 InGa2 0.984 1.87 0.7 0.34", "179 In3Ga 0.982 1.93 1.1 0.35"], "mean_eV": 0.79, "standard_deviation_eV": 0.41, "mean_by_metals_eV": {"In2Ga": "0.64 at 22 sites", "InGa2": "0.71 at 32 sites", "In3Ga": "0.77 at 5 sites", "Ga3": "0.86 at 25 sites", "In2Ga2": "1.04 at 16 sites"}}, "O_on_which_no_minimum_was_kept": {"InGa2": 2, "Ga3": 1}, "cell's_gap_eV": {"r²SCAN": 1.99, "HSE06": 3.05, "DD-PBE0": 4.08, "HISS": 4.0, "HSE06, relaxed": 3.09}, "lowest_at_charge_+1": [{"site": "O 85 (In2Ga)", "its_metals_in_the_perfect_film_(and_how_many_O_each_has)": "Ga at 1.92 Å (4 O), In at 2.05 Å (5 O), In at 2.14 Å (6 O)", "hydrogen_is": "a hydroxyl", "hydrogen": [{"nearest_O_Å": 0.982, "next_O_Å": 1.82, "between_those_O_Å": 2.77, "nearest_O's_metals": "In at 2.10 Å (6 O), In at 2.19 Å (6 O)", "Bader_charge_e": 0.6}], "H's_wavenumbers_cm⁻¹": [3386, 1065, 897], "film's_change": {"furthest_move": "Ga by 0.61 Å", "move_over_0.5_Å": "1 Ga", "bonds_broken": "1 Ga–O"}, "atoms_within_3.5_Å_xyz": "H 0.00 0.00 0.00; O -0.50 0.84 0.02; O 1.34 -1.22 0.21; O -2.12 -1.22 -0.44; In -1.22 1.02 1.99; In 1.01 2.42 0.05; O 1.85 1.28 -1.52; Ga 1.03 -1.48 2.06; Ga -1.93 -0.31 -1.98; Ga 2.78 -0.03 -0.33; O 0.63 0.19 2.91; O -0.66 -2.15 2.10; O 2.62 1.30 0.99; O -0.52 -0.28 -3.12; Ga 0.86 0.97 -2.97; Ga 1.76 -2.48 -1.25; In -1.24 -3.09 0.29; O 0.21 2.73 2.08", "formation_energy_eV": {"r²SCAN": -0.87, "HSE06": -0.77, "DD-PBE0": -0.37, "HISS": -0.53, "HSE06, relaxed": -0.74}}, {"site": "O 123 (Ga3)", "its_metals_in_the_perfect_film_(and_how_many_O_each_has)": "Ga at 1.84 Å (4 O), Ga at 1.88 Å (5 O), Ga at 2.08 Å (5 O)", "hydrogen_is": "a hydroxyl", "hydrogen": [{"nearest_O_Å": 0.975, "next_O_Å": 2.36, "between_those_O_Å": 2.58, "nearest_O's_metals": "Ga at 1.89 Å (4 O), Ga at 2.02 Å (5 O)", "Bader_charge_e": 0.61}], "H's_wavenumbers_cm⁻¹": [3592, 1159, 578], "film's_change": {"furthest_move": "O by 0.64 Å", "move_over_0.5_Å": "1 O", "bonds_broken": "1 Ga–O"}, "atoms_within_3.5_Å_xyz": "H 0.00 0.00 0.00; O -0.93 -0.19 0.23; O -0.11 2.13 1.00; O 2.27 0.61 -0.25; Ga -1.50 -1.76 -0.63; Ga -1.24 0.84 1.94; O 1.81 -1.40 1.55; Ga 1.75 2.08 0.78; O -0.22 -2.98 -0.20; O -0.05 0.02 3.20; O 1.42 -1.92 -2.21; O 0.80 1.62 -2.73; Ga -1.38 3.12 0.07; Ga 3.33 -0.81 0.62", "formation_energy_eV": {"r²SCAN": -0.85, "HSE06": -0.62, "DD-PBE0": -0.18, "HISS": -0.21, "HSE06, relaxed": -0.59}}], "lowest_H⁻_at_charge_−1,_from_165_starts": [{"hydrogen_is": "H on metal", "hydrogen": [{"nearest_O_Å": 2.336, "its_metals": "In at 1.77 Å (4 O), Ga at 1.94 Å (4 O)", "Bader_charge_e": -0.41}], "H's_wavenumbers_cm⁻¹": [1717, 707, 584], "film's_change": {"furthest_move": "In by 0.73 Å", "move_over_0.5_Å": "1 In and 1 O", "bonds_broken": "1 In–O", "bonds_made": "1 In–O"}, "atoms_within_3.5_Å_xyz": "H 0.00 0.00 0.00; In -0.54 1.29 1.08; Ga 0.15 -0.83 -1.74; O 1.69 0.20 -1.59; O 0.07 -2.38 -0.76; O -2.51 1.13 0.23; O 1.41 -1.54 1.96; O -1.49 -0.25 -2.44; O -0.64 0.06 2.80; O -0.51 2.59 -1.27; Ga 3.03 0.83 -0.51; O 0.98 2.79 1.40; In 1.68 -2.86 0.41; O 3.13 0.65 1.34", "formation_energy_eV": {"r²SCAN": 0.95, "HSE06": 0.78, "DD-PBE0": 0.32, "HISS": 0.34, "HSE06, relaxed": 0.72}}, {"hydrogen_is": "H on metal", "hydrogen": [{"nearest_O_Å": 2.566, "its_metals": "Ga at 1.58 Å (4 O)", "Bader_charge_e": -0.43}], "H's_wavenumbers_cm⁻¹": [1784, 852, 629], "film's_change": {"furthest_move": "O by 0.59 Å", "move_over_0.5_Å": "1 O"}, "atoms_within_3.5_Å_xyz": "H 0.00 0.00 0.00; Ga 0.91 0.89 -0.93; Ga -2.24 0.46 -0.82; O -1.16 1.72 -1.51; O -1.64 -1.14 -1.68; O 2.55 -0.05 -0.73; O 0.28 -2.66 0.65; O 0.96 2.72 -0.39; Ga 1.09 -1.76 2.07; O -2.75 0.40 0.97; O 2.05 -0.09 2.12; O 0.02 2.16 2.21; O 0.92 0.93 -2.92; In -1.37 -2.97 -0.46; O -0.27 -0.97 3.18; In -2.23 -0.86 2.53", "formation_energy_eV": {"r²SCAN": 0.99, "HSE06": 0.84, "DD-PBE0": 0.37, "HISS": 0.37, "HSE06, relaxed": 0.8}}], "level_(+1/−1)_with_H⁻_alone_at_−1,_from_the_conduction_edge_eV": {"r²SCAN": 0.91, "HSE06": 0.77, "DD-PBE0": 0.35, "HISS": 0.43, "HSE06, relaxed": 0.73}, "methods_agree_on_its_sign": true, "lowest_hydroxyls_beside_two_trapped_electrons_at_charge_−1,_from_365_starts": [{"hydrogen_is": "a hydroxyl", "hydrogen": [{"nearest_O_Å": 0.991, "next_O_Å": 1.75, "between_those_O_Å": 2.7, "nearest_O's_metals": "In at 2.17 Å (5 O), In at 2.23 Å (6 O)", "Bader_charge_e": 0.62}], "trapped_electrons": {"of_the_highest_filled_level": "In with 3 O has 22% (and gains 0.71 e), Ga with 3 O has 16% (and gains 0.48 e)", "closest_of_those_metals": "In–Ga at 2.70 Å, against 3.59 in the perfect film"}, "H's_wavenumbers_cm⁻¹": [3239, 1070, 876], "film's_change": {"furthest_move": "O by 2.06 Å", "move_over_0.5_Å": "3 O and 2 In", "bonds_broken": "4 In–O and 1 Ga–O", "bonds_made": "1 In–O"}, "atoms_within_3.5_Å_xyz": "H 0.00 0.00 0.00; O -0.49 -0.72 -0.47; O 0.63 0.97 1.32; In -1.95 -1.38 0.99; In -1.45 -0.18 -2.41; O 0.38 1.07 -2.67; Ga -0.61 1.23 2.59; Ga 2.04 0.23 2.19; O -3.11 0.04 -0.13; O 2.94 -0.77 0.93; O -1.85 -0.17 2.75; O -1.84 2.73 -0.47; Ga 2.29 0.38 -2.47; Ga 0.84 -2.77 -1.87", "formation_energy_eV": {"r²SCAN": 0.15, "HSE06": -0.14, "DD-PBE0": -0.59, "HISS": -0.55, "HSE06, relaxed": -0.16}}, {"hydrogen_is": "a hydroxyl", "hydrogen": [{"nearest_O_Å": 1.088, "next_O_Å": 1.32, "between_those_O_Å": 2.4, "nearest_O's_metals": "Ga at 1.87 Å (4 O), Ga at 1.93 Å (3 O)", "Bader_charge_e": 0.64}], "trapped_electrons": {"of_the_highest_filled_level": "Ga with 3 O has 21% (and gains 0.61 e), Ga with 4 O has 19% (and gains 0.58 e)", "closest_of_those_metals": "Ga–Ga at 2.43 Å, against 3.43 in the perfect film"}, "H's_wavenumbers_cm⁻¹": [1608, 1336, 1279], "film's_change": {"furthest_move": "O by 1.46 Å", "move_over_0.5_Å": "2 O and 1 Ga", "bonds_broken": "2 Ga–O"}, "atoms_within_3.5_Å_xyz": "H 0.00 0.00 0.00; O 0.19 0.82 0.69; O -0.30 -1.03 -0.77; Ga 1.84 1.59 0.23; Ga -1.33 1.98 0.90; In -0.57 -2.35 0.82; Ga -1.00 -0.49 -2.31; O 1.70 1.68 -1.71; O 1.06 -2.07 1.96; O -1.26 1.42 -2.41; O 3.26 0.50 0.53; O -2.97 1.73 -0.08; O -2.05 1.30 2.47", "formation_energy_eV": {"r²SCAN": 0.45, "HSE06": 0.16, "DD-PBE0": -0.3, "HISS": -0.3, "HSE06, relaxed": 0.13}, "notes": ["The film doesn't go back once this form is undone, but in r²SCAN stays 1.78 eV over where it began, which could hide a gain of its own."]}], "that_level_with_the_lower_of_H⁻_and_a_hydroxyl_beside_two_trapped_electrons_eV": {"r²SCAN": 0.51, "HSE06": 0.31, "DD-PBE0": -0.11, "HISS": -0.01, "HSE06, relaxed": 0.29}, "methods_agree_on_that_one's_sign": false, "notes": ["The defect was undone at 77 minima of charge +1, and the film gained under 0.05 eV at each."], "run_times": ["rough r²SCAN relaxations of a search, in our DFT code, 180 runs (180 to 181 atoms): 92 to 3,126 s each on 4 vCPUs (AMD EPYC, Intel Xeon).", "r²SCAN single points at the search's sites, with the search for lower states, in our DFT code, 5 runs (181 atoms): 44 to 124 s each on one H100.", "r²SCAN relaxation and single point, in our DFT code, 10 runs (180 to 181 atoms): 170 to 418 s each on 8 vCPUs (AMD EPYC, AMD EPYC 9755, Intel Xeon).", "single points in HSE06, DD-PBE0, HISS, with the search for lower states, in our DFT code, 25 runs (180 to 181 atoms): 40 to 58 s each on one H100.", "HSE06 relaxation and single point, in our DFT code, 9 runs (180 to 181 atoms): 23 to 36 s each on one H100.", "rough r²SCAN relaxations of a search, in our DFT code (180 atoms): 43 s on 8 vCPUs (AMD EPYC).", "single points in r²SCAN, HSE06, DD-PBE0, HISS, with the search for lower states, in our DFT code (180 atoms): 136 s on one H100.", "single points in HSE06, with the search for lower states, in our DFT code (180 atoms): 40 s on one H100.", "the whole cell's rough r²SCAN force constants, by finite differences, in our DFT code, 20 runs (181 atoms): 143 to 194 s each on one H100.", "r²SCAN saddle search and single point, in our DFT code, 16 runs (181 atoms): 218 to 857 s each on 8 vCPUs (AMD EPYC, Intel Xeon).", "HSE06 saddle search and single point, in our DFT code, 16 runs (181 atoms): 29 to 47 s each on one H100.", "the molecule H₂ in each method, in our DFT code (2 atoms): 43 s on one H200.", "r²SCAN force constants by finite differences, in our DFT code, 8 runs (181 atoms): 389 to 1,515 s each on 8 vCPUs (AMD EPYC, AMD EPYC 9755, Intel Xeon)."]}